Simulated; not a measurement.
{"material": "Mo(110) on Al₂O₃(0001) (corundum structure)", "family": "metal films on oxides and halides", "design": {"metal": "Mo(110)", "substrate": "Al2O3(0001)"}, "interface": "Mo(110) on Al₂O₃(0001) (corundum structure)", "metal_structure": "bcc", "model": "A clean film on a clean face, at 0 K. It is strained to a common cell with at least six of its atoms to a layer, and never to a smaller one or a multiple of that, even where the two lattices match, so it usually meets the face at many different sites. The work of adhesion is the work to part them, or twice the metal's surface energy if that is less. The contact angle follows from it by the Young–Dupré equation.", "method": "r²SCAN+rVV10 with PAW at 450 eV, in the DFT code. The learned potential PET-MAD searched for the face's reconstruction and the film's placing, and DFT relaxed the lowest that it found, with the ceramic's lower half held and the film's outer layers rigid. There is no dipole correction. Each material's crystal and surface energy, and an insulator's band edges, were calculated once beforehand, and aren't among this design's timed runs.", "check_against_measurements": {"summary": "The work of adhesion was compared with published wetting, mostly read at second hand (Harding 1970, Ogino 1973, Li 1992, Gladkikh 2015, and others). Nearly all is of liquid drops, whose works were divided by 0.78, the median ratio of the liquids' measured tensions to the calculated surface energies. On 46 pairs, changes were 0.73 J/m² off, against 0.84 for predicting none, but changes of substrate alone were no better than predicting none, and Fe, Co and Ni on silica came out about 1 J/m² too low. So the least change is supported only for a change of metal. A single contact angle, fitted to all pairs, does better, at 0.60. Pairs that reacted in the laboratory were left out, though some are allowed here, such as Ti on MgO. The angle was not scored, and the height and the barrier are unchecked. Three pairs that were found later, on Y₂O₃ and BaTiO₃, were missed by 0.4 to 0.6 J/m², and leave those figures nearly as they are. Only 16 of the listed crystals were compared, so the rest are unchecked, as are films of Sb, Bi and compounds.", "properties": {"work of adhesion": {"bar": "missed, with an error in a change of 0.73 J/m² where at most 0.45 was allowed, and 73% of signs right where 80% were needed", "least_change_taken_as_resolved": "0.8 J/m²"}}, "failed": {"a work of adhesion's change between two substrates": "an error in a change of 0.68 J/m², against a bar of 0.45 and 0.60 for predicting no change"}}, "work_of_adhesion_J_per_m2": 1.42, "work_to_part_J_per_m2": 1.42, "work_to_part_before_sides_relax_J_per_m2": 1.95, "work_to_part_by_PET_MAD_J_per_m2": 0.93, "given_back_as_sides_relax_J_per_m2": {"film": 0.22, "ceramic": 0.31}, "contact_angle_degrees": 125, "metal_surface_energy_J_per_m2": 3.37, "ceramic_surface_energy_mean_of_both_faces_J_per_m2": 2.13, "first_layer_above_highest_ceramic_atom_angstrom": 2.21, "first_layer_to_nearest_ceramic_atom": {"Mo–Al": {"least_angstrom": 2.54, "mean_angstrom": 2.81, "film_atoms": 11, "film_atoms_near_the_least": 6, "near_means_within_angstrom": 0.35}, "Mo–O": {"least_angstrom": 2.47, "mean_angstrom": 2.8, "film_atoms": 11, "film_atoms_near_the_least": 6, "near_means_within_angstrom": 0.35}}, "in_the_top_angstrom_of_a_cell_of_the_bare_face": "1 Al and 3 O", "area_angstrom2": 78.2, "film_principal_strains": [0.0418, -0.023], "angle_as_laid_between_film_shortest_in_plane_bond_and_face_shortest_repeat_degrees": 7.6, "k_mesh": [3, 3, 1], "electron_barrier_with_HSE06_edges_eV": 4.59, "ceramic_HSE06_gap_on_its_mesh_eV": 8.16, "barrier_range_over_the_middle_atoms_eV": 0.27, "barrier_definition": "The bulk's HSE06 conduction edge, lined up on the electrostatic potential at the slab's middle atoms, less the slab's r²SCAN+rVV10 Fermi level. The range is the span of those atoms' line-ups. That span is between single sites of a thin, relaxed slab, and isn't the mean's error. In 173 test designs the innermost atoms alone moved the mean by at most about 0.25 eV.", "bulk_HSE06_and_r2SCAN_edges_seconds_on_16_CPUs": 27, "structure_relaxed_by_PET_MAD": {"cell_angstrom": [[0.0, 8.231, 0.0], [-9.504, 0.0, 0.0], [0.0, 0.0, 26.929]], "elements": ["Al", "Al", "Al", "Al", "O", "O", "O", "O", "O", "O", "O", "O", "O", "O", "O", "O", "Al", "Al", "Al", "Al", "Al", "Al", "Al", "Al", "O", "O", "O", "O", "O", "O", "O", "O", "O", "O", "O", "O", "Al", "Al", "Al", "Al", "Al", "Al", "Al", "Al", "O", "O", "O", "O", "O", "O", "O", "O", "O", "O", "O", "O", "Al", "Al", "Al", "Al", "Al", "Al", "Al", "Al", "O", "O", "O", "O", "O", "O", "O", "O", "O", "O", "O", "O", "Al", "Al", "Al", "Al", "Mo", "Mo", "Mo", "Mo", "Mo", "Mo", "Mo", "Mo", "Mo", "Mo", "Mo", "Mo", "Mo", "Mo", "Mo", "Mo", "Mo", "Mo", "Mo", "Mo", "Mo", "Mo", "Mo", "Mo", "Mo", "Mo", "Mo", "Mo", "Mo", "Mo", "Mo", "Mo", "Mo", "Mo", "Mo", "Mo", "Mo", "Mo", "Mo", "Mo", "Mo", "Mo", "Mo", "Mo"], "positions_angstrom": [[-4.754, 2.741, 5.5], [-7.13, 6.857, 5.5], [-0.002, 2.741, 5.5], [-2.378, 6.857, 5.5], [-0.876, 1.307, 5.658], [-3.252, 5.422, 5.658], [-5.628, 1.307, 5.658], [-8.004, 5.422, 5.658], [-3.074, 2.702, 5.659], [-5.45, 6.817, 5.659], [-7.826, 2.702, 5.659], [-0.698, 6.817, 5.659], [-3.183, 0.101, 5.658], [-5.559, 4.216, 5.658], [-7.935, 0.101, 5.658], [-0.807, 4.216, 5.658], [-4.754, 8.229, 6.536], [-7.13, 4.114, 6.536], [-0.002, 8.229, 6.536], [-2.378, 4.114, 6.536], [-2.378, 1.37, 6.803], [-4.754, 5.486, 6.803], [-7.13, 1.37, 6.803], [-0.002, 5.486, 6.803], [-1.479, 8.226, 7.804], [-3.855, 4.111, 7.804], [-6.231, 8.226, 7.804], [-8.607, 4.111, 7.804], [-6.387, 2.836, 7.804], [-8.763, 6.952, 7.804], [-1.635, 2.836, 7.804], [-4.011, 6.952, 7.804], [-4.017, 1.281, 7.804], [-6.393, 5.396, 7.804], [-8.77, 1.281, 7.804], [-1.641, 5.396, 7.804], [-4.752, 2.744, 8.661], [-7.128, 6.859, 8.661], [0.0, 2.744, 8.661], [-2.376, 6.859, 8.661], [-4.758, -0.004, 9.147], [-7.131, 4.119, 9.146], [0.005, 0.004, 9.141], [-2.374, 4.112, 9.142], [-3.284, 2.738, 9.994], [-5.642, 6.85, 10.025], [-8.028, 2.751, 10.006], [-0.914, 6.857, 9.96], [-5.502, 4.02, 10.021], [-7.845, 8.157, 9.986], [-0.721, 4.024, 9.97], [-3.126, 8.123, 10.002], [-5.493, 1.472, 10.005], [-7.848, 5.595, 9.998], [-0.735, 1.47, 9.982], [-3.137, 5.571, 9.992], [-2.362, 1.364, 10.946], [-4.753, 5.463, 10.989], [-7.14, 1.382, 10.995], [0.001, 5.516, 10.949], [-4.768, 2.704, 11.258], [-7.124, 6.892, 11.262], [-0.002, 2.786, 11.242], [-2.366, 6.833, 11.232], [-3.849, 1.406, 12.156], [-6.258, 5.6, 12.243], [-8.663, 1.48, 12.166], [-1.511, 5.5, 12.063], [-1.689, 0.017, 12.123], [-4.097, 4.09, 12.184], [-6.386, 0.063, 12.155], [-8.806, 4.218, 12.15], [-1.569, 2.636, 12.124], [-3.902, 6.682, 12.214], [-6.355, 2.652, 12.184], [-8.722, 6.83, 12.074], [-4.698, 8.183, 12.602], [-7.137, 4.143, 12.615], [-0.025, 8.269, 12.598], [-2.393, 4.1, 12.596], [-8.053, 7.862, 14.934], [-9.789, 10.183, 14.755], [-5.522, 8.693, 15.032], [-7.147, 10.861, 14.864], [-8.946, 13.092, 14.758], [-10.662, 7.166, 14.888], [-2.937, 9.486, 14.666], [-4.483, 11.759, 14.75], [-6.319, 5.701, 14.73], [-1.958, 12.451, 15.122], [-3.747, 6.491, 14.734], [-8.462, 6.409, 16.957], [-10.241, 8.705, 16.91], [-5.865, 7.156, 16.99], [-7.666, 9.434, 16.997], [-9.302, 11.652, 16.957], [-1.572, 5.734, 17.04], [-3.303, 7.939, 16.926], [-5.01, 10.197, 16.988], [-6.744, 12.411, 16.896], [-2.437, 10.882, 16.988], [-4.194, 13.192, 16.936], [-8.051, 7.928, 19.206], [-9.779, 10.173, 19.206], [-5.459, 8.676, 19.206], [-7.187, 10.921, 19.206], [-8.915, 13.166, 19.206], [-10.643, 7.18, 19.206], [-2.867, 9.425, 19.206], [-4.595, 11.669, 19.206], [-6.323, 5.683, 19.206], [-2.003, 12.418, 19.206], [-3.731, 6.432, 19.206], [-8.483, 6.432, 21.429], [-10.211, 8.676, 21.429], [-5.891, 7.18, 21.429], [-7.619, 9.425, 21.429], [-9.347, 11.669, 21.429], [-1.571, 5.683, 21.429], [-3.299, 7.928, 21.429], [-5.027, 10.173, 21.429], [-6.755, 12.418, 21.429], [-2.435, 10.921, 21.429], [-4.163, 13.166, 21.429]]}, "structure_relaxed_by_DFT": {"cell_angstrom": [[0.0, 8.231, 0.0], [-9.504, 0.0, 0.0], [0.0, 0.0, 26.929]], "elements": ["Al", "Al", "Al", "Al", "O", "O", "O", "O", "O", "O", "O", "O", "O", "O", "O", "O", "Al", "Al", "Al", "Al", "Al", "Al", "Al", "Al", "O", "O", "O", "O", "O", "O", "O", "O", "O", "O", "O", "O", "Al", "Al", "Al", "Al", "Al", "Al", "Al", "Al", "O", "O", "O", "O", "O", "O", "O", "O", "O", "O", "O", "O", "Al", "Al", "Al", "Al", "Al", "Al", "Al", "Al", "O", "O", "O", "O", "O", "O", "O", "O", "O", "O", "O", "O", "Al", "Al", "Al", "Al", "Mo", "Mo", "Mo", "Mo", "Mo", "Mo", "Mo", "Mo", "Mo", "Mo", "Mo", "Mo", "Mo", "Mo", "Mo", "Mo", "Mo", "Mo", "Mo", "Mo", "Mo", "Mo", "Mo", "Mo", "Mo", "Mo", "Mo", "Mo", "Mo", "Mo", "Mo", "Mo", "Mo", "Mo", "Mo", "Mo", "Mo", "Mo", "Mo", "Mo", "Mo", "Mo", "Mo", "Mo"], "positions_angstrom": [[-4.754, 2.741, 5.5], [-7.13, 6.857, 5.5], [-0.002, 2.741, 5.5], [-2.378, 6.857, 5.5], [-0.876, 1.307, 5.658], [-3.252, 5.422, 5.658], [-5.628, 1.307, 5.658], [-8.004, 5.422, 5.658], [-3.074, 2.702, 5.659], [-5.45, 6.817, 5.659], [-7.826, 2.702, 5.659], [-0.698, 6.817, 5.659], [-3.183, 0.101, 5.658], [-5.559, 4.216, 5.658], [-7.935, 0.101, 5.658], [-0.807, 4.216, 5.658], [-4.754, 8.229, 6.536], [-7.13, 4.114, 6.536], [-0.002, 8.229, 6.536], [-2.378, 4.114, 6.536], [-2.378, 1.37, 6.803], [-4.754, 5.486, 6.803], [-7.13, 1.37, 6.803], [-0.002, 5.486, 6.803], [-1.479, 8.226, 7.804], [-3.855, 4.111, 7.804], [-6.231, 8.226, 7.804], [-8.607, 4.111, 7.804], [-6.387, 2.836, 7.804], [-8.763, 6.952, 7.804], [-1.635, 2.836, 7.804], [-4.011, 6.952, 7.804], [-4.017, 1.281, 7.804], [-6.393, 5.396, 7.804], [-8.77, 1.281, 7.804], [-1.641, 5.396, 7.804], [-4.752, 2.744, 8.661], [-7.128, 6.859, 8.661], [0.0, 2.744, 8.661], [-2.376, 6.859, 8.661], [-4.757, -0.006, 9.13], [-7.131, 4.117, 9.129], [0.006, 0.001, 9.121], [-2.375, 4.111, 9.126], [-3.287, 2.742, 9.991], [-5.636, 6.85, 10.029], [-8.028, 2.749, 9.996], [-0.913, 6.855, 9.952], [-5.504, 4.018, 10.024], [-7.845, 8.152, 9.978], [-0.723, 4.019, 9.96], [-3.131, 8.116, 10.001], [-5.494, 1.468, 10.001], [-7.842, 5.59, 9.992], [-0.732, 1.464, 9.972], [-3.141, 5.564, 9.996], [-2.357, 1.362, 10.937], [-4.754, 5.455, 10.989], [-7.144, 1.379, 10.979], [-0.001, 5.509, 10.938], [-4.77, 2.701, 11.249], [-7.122, 6.887, 11.247], [-0.003, 2.777, 11.223], [-2.364, 6.825, 11.222], [-3.839, 1.406, 12.134], [-6.257, 5.6, 12.242], [-8.665, 1.468, 12.148], [-1.508, 5.499, 12.048], [-1.688, 0.008, 12.106], [-4.109, 4.08, 12.205], [-6.39, 0.064, 12.144], [-8.814, 4.21, 12.127], [-1.564, 2.625, 12.1], [-3.899, 6.67, 12.221], [-6.362, 2.648, 12.173], [-8.712, 6.814, 12.06], [-4.692, 8.184, 12.546], [-7.149, 4.142, 12.583], [-0.025, 8.251, 12.565], [-2.388, 4.09, 12.565], [-8.051, 7.878, 14.881], [-9.786, 10.214, 14.712], [-5.521, 8.695, 14.944], [-7.125, 10.84, 14.808], [-8.926, 13.118, 14.743], [-10.7, 7.165, 14.856], [-2.944, 9.5, 14.671], [-4.463, 11.763, 14.671], [-6.325, 5.7, 14.706], [-1.962, 12.472, 15.062], [-3.758, 6.484, 14.687], [-8.465, 6.418, 16.906], [-10.238, 8.709, 16.88], [-5.878, 7.165, 16.941], [-7.656, 9.429, 16.942], [-9.298, 11.655, 16.902], [-1.569, 5.742, 16.989], [-3.321, 7.948, 16.892], [-5.029, 10.202, 16.936], [-6.738, 12.411, 16.883], [-2.441, 10.902, 16.937], [-4.188, 13.197, 16.899], [-8.052, 7.939, 19.128], [-9.78, 10.184, 19.128], [-5.46, 8.688, 19.128], [-7.188, 10.932, 19.128], [-8.916, 13.177, 19.128], [-10.644, 7.191, 19.128], [-2.868, 9.436, 19.128], [-4.596, 11.681, 19.128], [-6.324, 5.695, 19.128], [-2.004, 12.429, 19.128], [-3.732, 6.443, 19.128], [-8.484, 6.443, 21.351], [-10.212, 8.688, 21.351], [-5.892, 7.191, 21.351], [-7.62, 9.436, 21.351], [-9.348, 11.681, 21.351], [-1.572, 5.695, 21.351], [-3.3, 7.939, 21.351], [-5.028, 10.184, 21.351], [-6.756, 12.429, 21.351], [-2.436, 10.932, 21.351], [-4.164, 13.177, 21.351]]}, "notes_on_the_results": {"warnings": ["The ceramic's top, from which the height is taken, is at its highest Al, and 0.30 Å above the bare face's. Of the atoms in its outer 1 Å, 4 of 4 Al have risen by 0.27 to 0.30 Å and 1 of 12 O has risen by 0.11 Å. The rest have kept their heights within 0.1 Å."]}, "run_times": ["search of a film's placings with PET-MAD (124 atoms): 70 s on 16 vCPUs (AMD EPYC).", "r²SCAN+rVV10 relaxation of a slab, 5 runs (44 to 124 atoms): 39 to 187 s each on 16 vCPUs (AMD EPYC, Intel Xeon).", "r²SCAN+rVV10 levels of a slab (124 atoms): 138 s on 16 vCPUs (Intel Xeon)."]}